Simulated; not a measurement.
{"formula": "Rb4At3Br", "space_group": "Cmmm", "property": "spin–orbit splittings at the band edges", "method": {"name": "r²SCAN with spin–orbit coupling", "program": "dft", "known_error": "In our tests on 11 semiconductors with no atom heavier than tellurium, r²SCAN's split-off energies were typically 5% under the measured ones (in Carrier and Wei, arXiv:cond-mat/0403409), while its gaps are usually too narrow, and its spin splittings have had only one test against measurement (Sakano et al., arXiv:1205.3005)."}, "notes": ["The bands, and so the gap, were made self-consistent with spin–orbit coupling, with no atom moved.", "The crystal has an inversion, which with time reversal keeps every level twofold, so no band's spins are split.", "The remaining notes are on the crystal's structure and ground state.", "Nearly all the compounds of At from which the hull is built are copies of like elements' compounds, so a missing competing phase is likelier than usual.", "Spin–orbit coupling, left out unless a result names it, is strong in At. In our r²SCAN tests it raised four astatides' formation energies by 0.2 eV per At atom, lowered KAtF₄'s by as much, and narrowed the astatides' gaps by up to 0.9 eV.", "The gap in r²SCAN+rVV10 is typically 20 to 30% too narrow, by our tests.", "With spin–orbit coupling a gap in r²SCAN+rVV10 is usually too narrow, so it needn't be nearer the real one than the gap without."], "caution": "Some of these results are doubtful; see the notes after them.", "values": {"r²SCAN_gap_without_the_coupling_eV": 3.63, "r²SCAN_gap_with_the_coupling_eV": 2.85, "valence_top_at": "Γ", "conduction_bottom_at": "Γ", "valence_spin_splitting_meV": 0, "valence_spin_splitting_coefficient_α_eV_Å": 0, "conduction_spin_splitting_meV": 0, "conduction_spin_splitting_coefficient_α_eV_Å": 0}, "structure": {"cell": {"a": 10.374, "b": 14.642, "c": 5.168}, "sites": [["Rb", "4g", 0.234, 0, 0], ["Rb", "4j", 0, 0.2412, 0.5], ["At", "2c", 0.5, 0, 0.5], ["At", "4e", 0.25, 0.25, 0], ["Br", "2d", 0, 0, 0.5]], "relaxed_in": "r²SCAN+rVV10", "starting_structure": "a guess, made by putting other elements into another crystal's structure, with its cell estimated from like compounds, by learned potentials and a fit to DFT's volumes"}, "ground_state": {"method": "r²SCAN+rVV10", "program": "dft", "energy_above_hull_meV_per_atom": 14, "magnetic_order": "none"}, "notes_on_the_results": {"notes": ["Without the coupling, the valence edge at Γ has three levels within 133 meV. With it, the second pair of levels there lies 114 meV lower than the first, and the third 376 meV lower. The closest fit to one threefold level has a split-off energy of 305 meV. That doesn't count as a value, since without the coupling another level lies only 199 meV beyond them, and may be among those pairs.", "Without the coupling, the conduction edge isn't a threefold level that lies clear of the other bands, so it gets no split-off energy."]}, "run_times": {"this_property": ["r²SCAN single point, 2 runs (8 atoms): 13 s (32 k-points) and 23 s (120 k-points) on 4 vCPUs (Intel Xeon).", "r²SCAN single point with band energies, 2 runs (8 atoms, 32 k-points): 15 s (bands at 4 k-points) and 26 s (bands at 33 k-points) on 4 vCPUs (Intel Xeon).", "r²SCAN+SOC single point with band energies (8 atoms, 32 k-points, with a search for the band edges over many further k-points): 2.5 min on 16 vCPUs (Intel Xeon).", "Together these used 44 vCPU-minutes."]}}